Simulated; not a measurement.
{"formula": "PuPd6Au", "space_group": "P4/mmm", "property": "orbital make-up of the electronic states", "method": {"name": "r²SCAN, with Löwdin's projections of the states", "program": "our DFT code", "known_error": "In our tests on 61 crystals, our DFT code and VASP agreed within 0.05 eV on a centre and 1 point on a share nine times in ten, but another choice of orbitals often changes a share by 10 to 60% of itself, and typically moves a centre by 0.1 eV, or by 0.3 for an early metal's d and 0.7 for a metal's p."}, "notes": ["Our DFT code projects the states on free atoms' orbitals, made orthogonal by Löwdin's method, and our own script averages over energy, so counts and shares are approximate.", "A shell's centre is the mean energy of the middle 80% of its filled states, over all its element's atoms, and its marks are the means around their 10% and 90% points. Its count includes its share of the bonds, so a formally empty shell has one too.", "Energies are from the Fermi level, and states are counted down to −12 eV, or −17 for Pu 6d. A shell may have gaps between its marks, so its centre is a mean and needn't be a level. Weight in a distant band can pull a mark far out, and the centre too.", "In reality the 5f states of Pu are much changed by spin–orbit coupling and by correlation, which are left out, so their figures are only a rough guide.", "Densities of states are of both spins, and are converged to about 5%, except beside narrow peaks and in dips. Those at the Fermi level are averaged over about 0.1 eV, so beside a steep edge they take in its tail.", "The rest of the states lies in shells that aren't named, such as most elements' outer s, or in no orbital, as between the atoms. Most metals' empty p shells aren't projected on, so their neighbours' counts and shares take in part of that weight.", "The d shell of Pu is wide enough to take in part of the neighbours' states, so its weight in the filled states and at the Fermi level can be too high.", "These states are calculated without spin–orbit coupling, which would split Au 5d.", "The remaining notes are on the crystal's structure and ground state.", "A partly filled 5f shell has several states in r²SCAN, and a calculation can end in one that is up to 0.1 eV per atom above the lowest, with another gap and another ranking of the magnetic orders. In our tests, r²SCAN's volumes for metals with moments on plutonium ran from 6% too small to 10% too large.", "The ground state's moments on plutonium are the spins alone, without the orbital moments that spin–orbit coupling brings. The real moments on plutonium, and their order, may be quite different, and in many such metals they vanish.", "DFT can miss strong correlation in the 5f bands of plutonium, so the real states at the Fermi level may be quite different.", "r²SCAN can give a metal moments that are too large, or that the real one lacks, and can choose the wrong order."], "caution": "The crystal's structure or ground state is in some doubt; see the notes after the results.", "values": {"filled_shells": {"Pu 6d": {"electrons_per_atom": 2.7, "centre_eV": -3.22, "lower_mark_eV": -5.1, "upper_mark_eV": -0.8}, "Pu 5f": {"electrons_per_atom": 5.1, "centre_eV": -1.67, "lower_mark_eV": -3.3, "upper_mark_eV": -1.0}, "Pd 4d": {"electrons_per_atom": 9.3, "centre_eV": -2.57, "lower_mark_eV": -4.5, "upper_mark_eV": -0.8}, "Au 5d": {"electrons_per_atom": 9.7, "centre_eV": -4.03, "lower_mark_eV": -5.2, "upper_mark_eV": -1.4}}, "states_at_the_fermi_level_per_eV_per_atom": 0.35, "mean_states_per_eV_per_atom_in_ranges_from_the_fermi_level": {"−1.5 to 0 eV": 1.52, "−0.3 to 0 eV": 0.62, "0 to 0.3 eV": 0.5, "0 to 1.5 eV": 0.47}, "shares_at_the_fermi_level_percent": {"Pd 4d": 49, "Pu 5f": 12, "Pu 6d": 9, "Au 5d": 5, "the rest": 24}, "states_at_the_fermi_level_per_eV_per_atom_of_its_element": {"Pu 6d": 0.26, "Pu 5f": 0.35, "Pd 4d": 0.23, "Au 5d": 0.14}}, "structure": {"cell": {"a": 5.672, "c": 4.088}, "sites": [["Pu", "1a", 0, 0, 0], ["Pd", "2f", 0, 0.5, 0], ["Pd", "4k", 0.2507, 0.2507, 0.5], ["Au", "1c", 0.5, 0.5, 0]], "relaxed_in": "r²SCAN", "starting_structure": "a calculated one from the Alexandria database"}, "ground_state": {"method": "r²SCAN", "program": "our DFT code", "energy_above_hull_meV_per_atom": 0, "magnetic_order": "antiferromagnetic"}, "notes_on_the_results": {"notes": ["Within 1.5 eV of the Fermi level the density of states, per eV and atom and averaged over about 0.1 eV, is highest (2.53) at −1.25 eV. Within 1.5 eV of the Fermi level it is lowest (0.17) at +1.30 eV.", "The remaining notes are on the crystal's structure and ground state.", "Spin–orbit coupling takes the ground state's density of states at the Fermi level from 0.35 to 0.65 per eV per atom. So large a change may come from a sharp peak, and is then unreliable."]}, "run_times": {"this_property": ["Our DFT code, r²SCAN single point with density of states (16 atoms, 225 k-points, 1,024-point k-mesh for the density of states, spin-polarised): 37 s on 16 vCPUs (AMD EPYC)."]}}